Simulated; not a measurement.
{"film": "amorphous Ga–Zn oxide (Ga:Zn = 5:1)", "defect": "one added H", "method": "Plane-wave PAW DFT in VASP 6.6.1, with the potentials In_d, Ga_d_GW, Zn, O and H, at 450 eV, in a periodic amorphous cell of about 72 metal atoms, made self-consistent at the one k-point (¼, ¼, ¼). Each run begins with a rough one in PBEsol, which in a charged cell gives a BRMIX warning, as it starts from neutral atoms. Every run is a single point at a structure that r²SCAN relaxed in our DFT code, in a cell that a learned potential had quenched. A defect's structure is a minimum from a search about one site. It needn't be the lowest there, nor its charge the stable one. The cell has one defect for about 100 O, and a uniform background cancels any charge. Its O are matched to the perfect film's by the least movement, which also names any vacant site, and a distance from the defect is from the nearest of that site and its H. r²SCAN and LAK are meta-GGAs, and HSE06 is a screened hybrid. A quadrupole coupling, as NMR sees it, is C_Q = eQV_zz/h, where V_zz is the largest principal value in size of the electric field gradient at the nucleus, with the atoms at rest and no spin. η is that tensor's asymmetry, from 0 to 1, and near 1 the sign of C_Q means little. Q is 2.85783 for ²H, −25.58 for ¹⁷O, 772 for ¹¹⁵In, 107 for ⁷¹Ga and 122 for ⁶⁷Zn, in mb (Pyykkö, Mol. Phys. 116, 1328, 2018), the last good to 8%. The cores are frozen, so their polarisation is left out. The atoms described are any H, any hydroxyl's O, the nearest metal to any H on metal and, where electrons are trapped, the nearby metal or pair of metals whose spheres gain most s electrons in r²SCAN. Beside an H, those must also match the metals that hold the electrons in our DFT code. If that leaves no O or no metal, the most changed one is added, which is that within 4 Å whose 1s level the defect moves most, up or down. In, Ga and Zn count as bonded to O within 2.65, 2.35 and 2.5 Å, and to H within 2.45, 2.2 and 2.25, and H to O within 1.3.", "film's_making": "The film is modelled by 8 cubic, periodic and stoichiometric cells of 174 atoms, with no surface and no hydrogen of their own. A learned potential cooled each from a melt, at 10 K/ps from 1,900 to 700 K, at no pressure. r²SCAN relaxed the cells to zero pressure, though a cube keeps a shear stress of about 1 GPa, and aged them: it put a vacancy (neutral, and +2) or a proton at each O, or a hydride beside each metal atom, relaxed, undid that and relaxed again, and kept any form that was over 0.04 eV lower with no O–O or metal–metal bond. A wider search can still find lower ones. A sputtered or ALD film isn't made so, and its structure may differ.", "known_errors": "Against PySCF's r²SCAN with all electrons in 11 small molecules, the gradients at In, Ga and Zn were on average 10 to 12% too small with the usual potentials, and 2 to 4% with semicore ones, which free the next s and p shells. With either they were about 4% too small at O, and 3% too large at H. In four cells of amorphous InGaZnO₄, semicore potentials raised In's by 10%, Ga's by 9% and Zn's by 4%. No value here is corrected for that. In five defects' cells with the usual potentials, a cutoff of 600 eV or four k-points moved an element's in r²SCAN by under 1% on average. No larger cell was tried, and no second code has repeated a film.", "lab_check": "Against seven measured couplings of Zn, Ga and O in crystalline oxides and hydroxides, r²SCAN's median miss was 20%, which misses our bar of 15%, LAK's 20% and HSE06's 18%. r²SCAN's were 20 to 26% too small at three Ga, 43% at the one Zn, and up to 17% too large at three O. With semicore potentials, which we tried afterwards, its median miss was 18%. We found none at In or H, or in a film.", "series": "Quadrupole couplings: added H atoms in amorphous Ga–Zn oxide (Ga:Zn = 5:1)", "cell": {"name": "cell 5, site 133", "atoms_with_no_defect": "Ga60 Zn12 O102", "side_Å": 12.83, "film's_density_g/cm³": 5.2}, "charge": "−1", "hydrogen_is": "H on metal", "atoms_within_4_Å_of_the_defect_or_described_below,_by_their_numbers_in_this_cell,_xyz_in_Å": "H 174: 0.00 0.00 0.00; Ga 13: 0.20 0.07 -1.53; Ga 56: -1.51 -0.09 1.93; O 133: -0.90 -1.77 1.62; O 90: 2.23 1.05 0.75; O 91: -0.71 1.62 1.91; O 86: -1.54 0.39 -2.09; O 96: 1.64 -2.18 0.69; Ga 4: -0.22 -2.81 0.16; Ga 17: 1.15 1.32 2.25; Ga 11: -2.58 -0.73 -1.00; O 151: 1.65 1.10 -2.13; O 173: 0.90 -1.44 -2.38; O 97: -1.68 -2.30 -0.95; O 111: -2.95 0.13 0.63; O 160: 0.71 -0.24 3.15; Ga 35: 2.38 2.17 -0.79; Ga 43: 1.68 -1.60 2.45; Ga 12: 2.46 -0.43 -3.03; O 119: 1.07 3.71 -0.71", "about_this_form": ["This form came from a search for H on metal, which usually isn't the lowest at this charge: in r²SCAN a hydroxyl beside a metal–metal bond is often lower.", "The film doesn't go back once this defect is undone, so its changes include a lasting rearrangement."], "nuclei": [{"nucleus": "²H of atom 174", "is": "an H on metal", "neighbours_(and_how_many_O_each_metal_has)": "Ga at 1.55 Å (3 O); nearest O at 2.56 and 2.57 Å", "C_Q_MHz": {"r²SCAN": 0.084, "LAK": 0.087, "HSE06": 0.084}, "η": {"r²SCAN": 0.05, "LAK": 0.06, "HSE06": 0.05}}, {"nucleus": "¹⁷O of atom 173", "is": "the most changed O within 4 Å", "neighbours_(and_how_many_O_each_metal_has)": "Ga at 1.86 Å (3 O), Ga at 1.91 Å (5 O), Ga at 1.96 Å (5 O)", "from_the_defect_Å": 2.92, "in_the_perfect_film": "Ga at 1.84 Å (4 O), Ga at 1.91 Å (5 O), Ga at 1.98 Å (5 O)", "moved_from_there_Å": 0.44, "in_the_perfect_film_in_r²SCAN": {"C_Q_MHz": 4.49, "η": 0.9}, "C_Q_MHz": {"r²SCAN": -4.11, "LAK": -3.93, "HSE06": -4.25}, "η": {"r²SCAN": 0.98, "LAK": 0.94, "HSE06": 0.99}}, {"nucleus": "⁷¹Ga of atom 13", "is": "the nearest metal to an H on metal", "neighbours": "O at 1.85, 1.86 and 1.88 Å; H at 1.55 Å; nearest metal Ga at 2.75 Å", "from_the_defect_Å": 1.55, "in_the_perfect_film": "O at 1.84, 1.84, 1.84 and 1.84 Å; nearest metal Ga at 2.73 Å", "moved_from_there_Å": 1.19, "in_the_perfect_film_in_r²SCAN": {"C_Q_MHz": -19.3, "η": 0.83}, "C_Q_MHz": {"r²SCAN": 21.3, "LAK": 21.1, "HSE06": 21.7}, "η": {"r²SCAN": 0.88, "LAK": 0.88, "HSE06": 0.89}}], "other_atoms_within_4_Å": {"columns": "the atom (and its neighbours), its distance from the defect in Å, C_Q in MHz in the perfect film in r²SCAN, the same here in r²SCAN, LAK and HSE06, and η here in r²SCAN", "rows": ["Ga 56 (4 O) 2.45 -19.0 -20.4 -20.7 -21.2 0.49", "O 133 (Ga2Zn) 2.56 5.30 -4.91 -4.67 -5.09 0.94", "O 90 (Ga3) 2.57 5.57 5.93 5.59 6.10 0.23", "O 91 (Ga3) 2.60 6.08 6.40 5.96 6.61 0.33", "O 86 (Ga3) 2.62 4.39 4.13 3.88 4.28 0.05", "O 96 (Ga3) 2.81 5.72 5.72 5.41 5.90 0.39", "Ga 4 (5 O) 2.82 14.0 13.8 13.9 14.2 0.48", "Ga 17 (4 O) 2.85 -24.5 -22.0 -21.8 -22.9 0.89", "Ga 11 (4 O) 2.86 17.5 11.9 11.9 12.4 0.81", "O 151 (Ga3) 2.91 4.22 5.31 5.00 5.45 0.37", "O 97 (Ga2Zn) 3.00 4.80 4.67 4.36 4.81 0.94", "O 111 (Ga3) 3.02 5.84 5.68 5.27 5.93 0.19", "O 160 (Ga2Zn) 3.24 3.60 3.72 3.57 3.83 0.58", "Ga 35 (5 O) 3.32 20.1 -23.1 -23.2 -23.9 0.48", "Ga 43 (4 O) 3.37 19.1 19.9 19.9 20.4 0.83", "Ga 12 (5 O) 3.92 22.2 -12.7 -12.8 -13.0 0.63", "O 119 (Ga3) 3.93 5.43 5.30 4.95 5.51 0.40"]}, "run_times": ["r²SCAN ground state, with core levels and field gradients, in VASP, 2 runs (174 to 175 atoms): 496 to 771 s each on 16 vCPUs (AMD EPYC, Intel Xeon).", "LAK ground state, with core levels and field gradients, in VASP (175 atoms): 648 s on 16 vCPUs (AMD EPYC).", "HSE06 ground state, with core levels and field gradients, in VASP (175 atoms): 3,643 s on 16 vCPUs (AMD EPYC)."]}